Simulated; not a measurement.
{"formula": "Bi2MnS4", "space_group": "C2/m", "property": "effective masses", "method": {"name": "r²SCAN without spin–orbit coupling or phonons, as the bare bands' conductivity masses, averaged over each edge's carriers at 300 K", "program": "The DFT code and BoltzTraP2 26.3.1", "known_error": "We have no test on magnets, whose masses depend strongly on the functional."}, "notes": ["A carrier's mass is the harmonic mean over directions.", "The distance to the next band is the least at one k-point, among the states within 0.1 eV of the edge.", "The masses are averaged over magnetic domains.", "Spin–orbit coupling on its heavy atoms can change the masses markedly.", "The moments are held in their order, which a real crystal may have lost at 300 K. Another order, even of nearly the same energy, can halve or double a heavy mass.", "The remaining notes are on the crystal's structure and ground state.", "Without spin–orbit coupling, the gap in r²SCAN of a compound of Pb, Bi or Po can be far wider than the real one, as it is in PbTe and Bi₂Te₃.", "With spin–orbit coupling a gap in r²SCAN is usually too narrow, so it needn't be nearer the real one than the gap without.", "r²SCAN can choose the wrong magnetic order, or give one to a crystal that really has none."], "caution": "The crystal's structure or ground state is in some doubt; see the notes after the results.", "structure": {"cell": {"a": 12.699, "b": 3.924, "c": 14.888, "beta": 115.04}, "sites": [["Bi", "4i", 0.2189, 0, 0.3694], ["Bi", "4i", 0.3507, 0, 0.1378], ["Mn", "2a", 0, 0, 0], ["Mn", "2c", 0, 0, 0.5], ["S", "4i", 0.0096, 0, 0.1699], ["S", "4i", 0.165, 0, 0.6754], ["S", "4i", 0.3436, 0, 0.9595], ["S", "4i", 0.3954, 0, 0.5493]], "relaxed_in": "r²SCAN", "starting_structure": "a calculated one from the Open Quantum Materials Database"}, "values": {"electron_mass_mₑ": 0.4, "electron_masses_by_direction_mₑ": {"along b": 0.23, "along c": 0.41, "normal to the bc plane": 1.7}, "electron_density_of_states_mass_mₑ": 0.75, "effective_density_of_conduction_states_at_300_K_per_cm3": 1.6e+19, "distance_to_the_next_conduction_band_of_its_spin_eV": 0.08, "hole_mass_mₑ": 0.82, "hole_masses_by_direction_mₑ": {"at 18° from a": 0.62, "along b": 0.92, "at 18° from the normal to the ab plane": 1.1}, "hole_density_of_states_mass_mₑ": 1.0, "effective_density_of_valence_states_at_300_K_per_cm3": 2.5e+19, "distance_to_the_next_valence_band_of_its_spin_eV": 0.1}, "ground_state": {"method": "r²SCAN", "program": "dft", "energy_above_hull_meV_per_atom": 4, "magnetic_order": "antiferromagnetic"}, "notes_on_the_results": {"notes": ["The magnetic cell is twice as large as the crystal's primitive cell. That folds the bands, so the next band can be the same one, brought from another wavevector.", "The remaining notes are on the crystal's structure and ground state.", "In its magnetic order, a distortion shifts atoms by up to 0.01 Å, which is averaged out in the structure that is given.", "The ground state's band edges weren't searched for again with spin–orbit coupling, so its gap with that may be too wide."]}, "run_times": {"this_property": ["r²SCAN single point with band energies, 6 runs (28 atoms, 72 k-points, spin-polarised): from 33 s (bands at 1 k-point) to 3.0 min (bands at 281 k-points) on 16 vCPUs (AMD EPYC), summing to 12 min.", "BoltzTraP2, band interpolation and Boltzmann transport (28 atoms, 12 bands, 545 irreducible k-points): 7 s on 4 vCPUs (AMD EPYC).", "Together these used 3.2 vCPU-hours."]}}